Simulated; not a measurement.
{"formula": "CsOsCl6", "space_group": "R-3m", "property": "phonon spectrum", "method": {"name": "harmonic phonons by finite displacements in r²SCAN+rVV10", "program": "Our DFT code for the forces and phonopy 4.13 for the interpolation, with our own scripts for the force constants and sums", "known_error": "In our tests of r²SCAN, 11 of 136 crystals with a measured structure had an imaginary mode, and in 7 crystals whose lowest mode was at 20i to 73i cm⁻¹, VASP's lay within 9 cm⁻¹ of it."}, "notes": ["The force constants are from frozen waves at 4 distinct wavevectors, on a superlattice that is at least 12 Å across.", "The LO–TO splitting is from Born charges and ε∞ found by perturbation theory in our DFT code with PBEsol+U, on the crystal as relaxed in PBEsol+U, with a U of 2.5 eV on Os, so the longitudinal modes and the highest frequency are less sure than the rest.", "The zone's boundary is listed only where a wave doubles the cell.", "The dispersion's lines are in the reciprocal axes of the conventional cell, and run from Γ up to the wave that doubles the primitive cell. A point with * is interpolated, which is least sure for the lowest branches, and can make a real mode imaginary. At ζ = 0 the longitudinal modes have their shift for that direction.", "A negative frequency is an imaginary one.", "Wavevectors q are in the reciprocal axes of the conventional cell. After ≡ comes the shortest equivalent one.", "The values leave out spin–orbit coupling.", "The remaining notes are on the crystal's structure and ground state.", "Without a U, the gap in r²SCAN+rVV10 of a compound with moments on an open d shell can be several times too narrow.", "With spin–orbit coupling a gap in r²SCAN+rVV10 is usually too narrow, so it needn't be nearer the real one than the gap without.", "The magnetic orders were compared without spin–orbit coupling, which is strong on Os, and can change which is lowest.", "r²SCAN+rVV10 can choose the wrong magnetic order, or give one to a crystal that really has none."], "caution": "Some of these results are doubtful; see the notes after them.", "values": {"has_imaginary_modes": true, "most_imaginary_frequency_cm-1": -37, "most_imaginary_at": "Γ", "highest_frequency_cm-1": 377, "optical_frequencies_at_gamma_cm-1": [-37, 54, 54, 73, 73, 78, 135, 136, 136, 170, 170, 176, 179, 179, 189, 303, 303, 316, 322, 322, 377], "frequencies_at_zone_boundary_cm-1": {"q = (1/2, 0, 1/2)": [18, 31, 32, 43, 47, 50, 66, 73, 83, 123, 135, 136, 171, 175, 175, 181, 182, 188, 300, 303, 318, 326, 356, 374], "q = (0, 1/2, 1) ≡ (1/2, 1/2, 0)": [18, 32, 43, 48, 52, 59, 62, 69, 79, 116, 132, 137, 170, 174, 179, 180, 180, 187, 298, 311, 313, 333, 344, 373], "q = (0, 0, 3/2) ≡ (0, 1, 1/2)": [39, 50, 50, 51, 51, 63, 63, 66, 67, 108, 133, 133, 174, 174, 176, 176, 181, 188, 311, 311, 317, 317, 328, 373]}, "dispersion_cm-1": {"(ζ, 0, 0)": {"ζ = 0": [-37, 0, 0, 0, 54, 61, 73, 73, 78, 135, 136, 136, 170, 174, 176, 179, 179, 189, 303, 303, 316, 322, 349, 377], "ζ = 3/8*": [8, 16, 21, 34, 49, 53, 69, 75, 79, 127, 135, 135, 170, 175, 178, 178, 180, 189, 299, 305, 319, 324, 347, 376], "ζ = 3/4*": [21, 37, 44, 45, 48, 56, 61, 72, 79, 118, 134, 135, 171, 175, 177, 180, 180, 187, 299, 305, 322, 334, 340, 373], "ζ = 9/8*": [21, 40, 40, 49, 50, 57, 64, 69, 79, 117, 133, 135, 172, 174, 178, 179, 180, 187, 300, 304, 326, 336, 336, 372], "ζ = 3/2": [18, 32, 43, 48, 52, 59, 62, 69, 79, 116, 132, 137, 170, 174, 179, 180, 180, 187, 298, 311, 313, 333, 344, 373]}, "(ζ, ζ, 0)": {"ζ = 0": [-37, 0, 0, 0, 54, 61, 73, 73, 78, 135, 136, 136, 170, 174, 176, 179, 179, 189, 303, 303, 316, 322, 349, 377], "ζ = 1/6*": [-22, 12, 17, 27, 51, 55, 72, 74, 78, 130, 135, 136, 170, 174, 177, 178, 180, 189, 299, 305, 320, 322, 348, 377], "ζ = 1/4*": [16, 21, 23, 39, 49, 52, 69, 73, 79, 125, 134, 136, 170, 175, 177, 178, 181, 188, 298, 306, 318, 326, 347, 376], "ζ = 1/3*": [18, 28, 37, 44, 49, 54, 66, 71, 79, 120, 133, 136, 170, 176, 177, 179, 181, 188, 297, 308, 316, 330, 346, 375], "ζ = 1/2": [18, 32, 43, 48, 52, 59, 62, 69, 79, 116, 132, 137, 170, 174, 179, 180, 180, 187, 298, 311, 313, 333, 344, 373]}, "(0, 0, ζ)": {"ζ = 0": [-37, 0, 0, 0, 54, 54, 73, 73, 86, 135, 136, 136, 170, 170, 179, 179, 184, 189, 303, 303, 322, 322, 345, 377], "ζ = 3/8*": [-27, 16, 16, 40, 50, 50, 76, 77, 77, 132, 136, 136, 171, 171, 179, 179, 183, 189, 300, 300, 329, 329, 344, 375], "ζ = 3/4*": [28, 28, 32, 39, 52, 52, 74, 74, 75, 124, 135, 135, 172, 172, 179, 179, 181, 188, 300, 300, 334, 334, 341, 371], "ζ = 9/8*": [22, 44, 44, 53, 53, 57, 64, 64, 77, 114, 134, 134, 173, 173, 178, 178, 180, 187, 303, 303, 328, 328, 333, 372], "ζ = 3/2": [39, 50, 50, 51, 51, 63, 63, 66, 67, 108, 133, 133, 174, 174, 176, 176, 181, 188, 311, 311, 317, 317, 328, 373]}}, "density_of_states": {"bin_width_cm-1": 20, "percent_of_modes": [2, 11, 12, 12, 0, 2, 11, 0, 16, 9, 0, 0, 0, 0, 3, 8, 7, 3, 4], "percent_imaginary": 0.5}, "mean_frequency_cm-1": null, "zero_point_energy_meV_per_atom": null, "vibrational_entropy_J_per_K_mol_atoms": null, "isochoric_heat_capacity_J_per_K_mol_atoms": null}, "structure": {"cell": {"a": 9.516, "c": 8.663}, "sites": [["Cs", "3a", 0, 0, 0], ["Os", "3b", 0, 0, 0.5], ["Cl", "18h", 0.1141, 0.8859, 0.6542]], "relaxed_in": "r²SCAN+rVV10", "starting_structure": "a calculated one, made by putting other elements into a structure from the Materials Project or the Crystallography Open Database and relaxing it with the learned potential PET-OMat"}, "ground_state": {"method": "r²SCAN+rVV10", "program": "our DFT code", "energy_above_hull_meV_per_atom": 24, "magnetic_order": "antiferromagnetic"}, "notes_on_the_results": {"notes": ["There are imaginary modes at 1 of the 4 wavevectors that were calculated. The lowest calculated mode is 37i cm⁻¹ at Γ. It has 100% of its kinetic energy on Cl, and moves the atoms mostly perpendicular to c. Cl moves furthest. So the crystal would distort at 0 K, unless zero-point motion prevents it. Heat can make such a structure stable, which harmonic phonons can't show.", "The optical frequencies at Γ are without the shift of the longitudinal modes, which takes none above the highest.", "The sums over the modes don't count as values, since they need every mode to be real. With every imaginary mode, which is 0.5% of all, taken as a real one of the same size, the sums over the zone give a mean frequency of 162 cm⁻¹, a zero-point energy of 30.1 meV per atom, and at 298 K an entropy of 39.5 and a heat capacity of 23.3 J/(K·mol of atoms). The lowest gap in the spectrum runs from 86 to 108 cm⁻¹.", "The forces are those of its calculated antiferromagnetic order at 0 K.", "The remaining notes are on the crystal's structure and ground state.", "The crystal lies 24 meV per atom above another structure of this formula, one from OQMD in space group C2/c."]}, "run_times": {"this_property": ["Our DFT code, r²SCAN+rVV10 single point, 28 runs (spin-polarised): from 7 s (16 atoms, 4×4×4 k-mesh) to 85 s (32 atoms, 32 k-points) on 16 vCPUs, summing to 14 min.", "Our DFT code, PBEsol+U single point, 2 runs (16 atoms, spin-polarised): 12 s (3×3×3 k-mesh) and 22 s (80 k-points) on 4 vCPUs (Intel Xeon).", "Our DFT code, PBEsol+U relaxation (16 atoms, 3×3×3 k-mesh, spin-polarised, 5 steps): 21 s on 4 vCPUs (Intel Xeon).", "Our DFT code, PBEsol+U single point with band energies, 2 runs (16 atoms, 80 k-points, spin-polarised): 8 s (bands at 22 k-points) and 9 s (bands at 35 k-points) on 16 vCPUs (AMD EPYC).", "Our DFT code, PBEsol+U DFPT permittivity and Born charges with their ground state (16 atoms, 50 k-points, further k-points of its own for the field's response, spin-polarised): 66 s on 16 vCPUs (Intel Xeon).", "phonopy, phonon spectrum and thermal properties from given force constants (8 atoms): 2 s on 4 vCPUs (AMD EPYC).", "phonopy, phonon density of states from given force constants (8 atoms): 1 s on 4 vCPUs (Intel Xeon).", "phonopy, phonon dispersion from given force constants (8 atoms): 2 s on 4 vCPUs (AMD EPYC).", "Together these used 4.3 vCPU-hours."]}}